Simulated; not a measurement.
{"series": "XPS lines: interstitial O in a stack of HfO₂/SiO₂ on Si(001), by its depth at interface 1, the upper (001) face of Si under SiO₂", "what_changes": "its depth. The atom with the hole differs too, as each member says", "about": "These values are gathered from the members' own records, and the series may have further members that aren't given here. A pair of members is compared in the methods that have both. The methods disagree on it if two put it in opposite orders, each by more than any stated margin, and it's otherwise too close to tell if one is within that margin. Signs are counted likewise. A percentage is null where the mean size is within the margin. Agreement between methods doesn't show that they're right.", "quantities": [{"quantity": "the added atom's O 1s binding energy from the valence edge of Si, in eV, with the defect in charge 0", "methods_and_checks": ["XPS binding energies by ΔSCF in VASP 6.6.1, with plane waves to 420 eV and PAW potentials, in the screened hybrid HSE06, the meta-GGA r²SCAN and the GGA PBEsol, each self-consistent. A binding energy is the total energy with one core electron taken from one atom, less the ground state's, with the atoms held. The valence electrons relax about the hole. The hole is spherical and has no spin, and the other core electrons are frozen, so there are no multiplets, spin–orbit splittings, satellites or widths. The structures were relaxed beforehand in our DFT code's HSE06. The runs have the one k-point (¼, ¼, ¼). The electron leaves the cell, and the hole's periodic images are removed by this study's own solution of Komsa and Pasquarello's model, with the layers' calculated optical permittivities. That leaves a lone hole at its nearest interface, with the thick layer on each side going on for ever, and with any layer of under 8.5 Å between them as it is. No layer has free carriers. The defect has the lowest form that a search found near its site, from starts that were built by rule or proposed by learned potentials. It's named as it was built, and its bonds show what it became. Only a few of the added and near atoms have a hole. Most near ones were picked for a bond to an added atom or for the largest change of their potential in our DFT code, so they aren't typical. Each charge has the spin that a search for lower electronic states found in our DFT code, and keeps it with the hole. Of the charges that stayed at the defect, those given are up to three that HSE06 has lowest as the Fermi level crosses the gap of Si, with the one at its top, and the neutral one of a bare O vacancy. None under −4 was tried, and those over +4 only for some impurities and added protons. The defect's own images are removed by that model too, with static permittivities, and its cell is lined up with the clean stack at the far atoms. Each binding energy is calculated as a difference from the same line in a gas, and put on an absolute scale by the measured O 1s at 539.9 eV in H₂O (as given in Huang, J. Chem. Theory Comput., 20, 7990, 2024). A shift uses no measured value. The valence edge of Si is its bulk's, at the layer's middle in the clean stack, in each functional's own bands, and a crystal's includes spin–orbit coupling. Its distance from this cell's last filled level is our DFT code's, with r²SCAN's for PBEsol. A measurement from the Fermi level is higher by that level's height over the edge. Against measurements, this study's HSE06 values (r²SCAN's at metals) were off on average by 0.32 eV (28.4%) in 55 shifts of atoms at interfaces or defects (with the right sign in 50 of the 51 of 0.3 eV or more), 0.33 eV (12.1%) in 16 shifts between layers (with the right sign in 16 of the 16 of 0.3 eV or more) and 0.42 eV (42% of a typical shift of 1 eV) in 38 lines counted from another element's or from a metal's Fermi level. Our marks are 25% with nine right signs in ten for each of the first two groups, and 0.5 eV for the third. By those, the first misses. Without GeO₂'s values, whose miss led us to change Ge's PAW file, the first group was 0.29 eV (26.6%) off, and the first misses. 49 more measured values have no calculated one. A measured peak's assignment to a bonding is itself often inferred, and some were measured on another shell, as Ga's and Ge's 3d. Of the shifts in the first two groups, O's 12 were 0.50 eV (32.1%) off. As a test of the frozen core, HSE06's shifts between gas molecules were set against all-electron ΔSCF in PySCF: O 1s was, on average over 15 shifts, 0.02 eV (1%) off. Each value is one atom's, in one small model, and atoms of one bonding differ by a few tenths of an eV in a glass. The core is frozen but for the hole."], "members": [{"member": "interstitial O, 6.5 Å into the Si from interface 1: O290, added, with bonds to two Si", "HSE06": 530.37, "r²SCAN": 530.7, "PBEsol": 530.93}, {"member": "interstitial O, 3.5 Å into the Si from interface 1: O290, added, with bonds to two Si", "HSE06": 530.5, "r²SCAN": 530.82, "PBEsol": 531.04}, {"member": "interstitial O, 0.8 Å into the Si from interface 1: O290, added, and now on one of the stack's own sites, with bonds to two Si", "note": "With the defect in charge 0, the added atom has displaced one of the stack's own, which leaves O105 or O164 as the interstitial, and the place and centre given are O105's."}, {"member": "interstitial O, 0.8 Å into the Si from interface 1: O290, added, with bonds to two Si", "HSE06": 530.86, "r²SCAN": 531.18, "PBEsol": 531.36}, {"member": "interstitial O, 0.6 Å into the Si from interface 1: O290, added, and now on one of the stack's own sites, with bonds to two Si", "note": "With the defect in charge 0, the added atom has displaced one of the stack's own, which leaves O107 as the interstitial, and the place and centre given are O107's; O107 lies 2.4 Å from its own site in the clean stack.", "HSE06": 531.7, "r²SCAN": 532.02, "PBEsol": 532.19}]}, {"quantity": "the change that the defect makes in an atom's Si 2p binding energy, in eV, with the defect in charge 0", "methods_and_checks": ["XPS binding energies by ΔSCF in VASP 6.6.1, with plane waves to 420 eV and PAW potentials, in the screened hybrid HSE06, the meta-GGA r²SCAN and the GGA PBEsol, each self-consistent. A binding energy is the total energy with one core electron taken from one atom, less the ground state's, with the atoms held. The valence electrons relax about the hole. The hole is spherical and has no spin, and the other core electrons are frozen, so there are no multiplets, spin–orbit splittings, satellites or widths. The structures were relaxed beforehand in our DFT code's HSE06. The runs have the one k-point (¼, ¼, ¼). The electron leaves the cell, and the hole's periodic images are removed by this study's own solution of Komsa and Pasquarello's model, with the layers' calculated optical permittivities. That leaves a lone hole at its nearest interface, with the thick layer on each side going on for ever, and with any layer of under 8.5 Å between them as it is. No layer has free carriers. The defect has the lowest form that a search found near its site, from starts that were built by rule or proposed by learned potentials. It's named as it was built, and its bonds show what it became. Only a few of the added and near atoms have a hole. Most near ones were picked for a bond to an added atom or for the largest change of their potential in our DFT code, so they aren't typical. Each charge has the spin that a search for lower electronic states found in our DFT code, and keeps it with the hole. Of the charges that stayed at the defect, those given are up to three that HSE06 has lowest as the Fermi level crosses the gap of Si, with the one at its top, and the neutral one of a bare O vacancy. None under −4 was tried, and those over +4 only for some impurities and added protons. The defect's own images are removed by that model too, with static permittivities, and its cell is lined up with the clean stack at the far atoms. Each binding energy is calculated as a difference from the same line in a gas, and put on an absolute scale by the measured Si 2p at 107.3 eV in SiH₄ (as given in Ozaki, arXiv:1607.05544, 2016). A shift uses no measured value. The valence edge of Si is its bulk's, at the layer's middle in the clean stack, in each functional's own bands, and a crystal's includes spin–orbit coupling. Its distance from this cell's last filled level is our DFT code's, with r²SCAN's for PBEsol. A measurement from the Fermi level is higher by that level's height over the edge. Against measurements, this study's HSE06 values (r²SCAN's at metals) were off on average by 0.32 eV (28.4%) in 55 shifts of atoms at interfaces or defects (with the right sign in 50 of the 51 of 0.3 eV or more), 0.33 eV (12.1%) in 16 shifts between layers (with the right sign in 16 of the 16 of 0.3 eV or more) and 0.42 eV (42% of a typical shift of 1 eV) in 38 lines counted from another element's or from a metal's Fermi level. Our marks are 25% with nine right signs in ten for each of the first two groups, and 0.5 eV for the third. By those, the first misses. Without GeO₂'s values, whose miss led us to change Ge's PAW file, the first group was 0.29 eV (26.6%) off, and the first misses. 49 more measured values have no calculated one. A measured peak's assignment to a bonding is itself often inferred, and some were measured on another shell, as Ga's and Ge's 3d. Of the shifts in the first two groups, Si's 36 were 0.20 eV (10.8%) off. As a test of the frozen core, HSE06's shifts between gas molecules were set against all-electron ΔSCF in PySCF: Si 2p was, on average over 5 shifts, 0.26 eV (12%) too large. Each value is one atom's, in one small model, and atoms of one bonding differ by a few tenths of an eV in a glass. The core is frozen but for the hole."], "members": [{"member": "interstitial O, 6.5 Å into the Si from interface 1: Si52, bonded to the added O, with bonds to three Si and one O", "HSE06": 0.54, "r²SCAN": 0.57, "PBEsol": 0.49}, {"member": "interstitial O, 6.5 Å into the Si from interface 1: Si63, bonded to the added O, with bonds to three Si and one O", "HSE06": 0.54, "r²SCAN": 0.57, "PBEsol": 0.49}, {"member": "interstitial O, 3.5 Å into the Si from interface 1: Si66, bonded to the added O, with bonds to three Si and one O", "HSE06": 0.52, "r²SCAN": 0.55, "PBEsol": 0.47}, {"member": "interstitial O, 3.5 Å into the Si from interface 1: Si77, bonded to the added O, with bonds to three Si and one O", "HSE06": 0.58, "r²SCAN": 0.61, "PBEsol": 0.52}, {"member": "interstitial O, 0.8 Å into the Si from interface 1: Si138, 6.1 Å from the defect's centre, with bonds to four O", "note": "With the defect in charge 0, the added atom has displaced one of the stack's own, which leaves O105 or O164 as the interstitial, and the place and centre given are O105's.", "HSE06": -0.05, "r²SCAN": -0.05, "PBEsol": -0.05}, {"member": "interstitial O, 0.8 Å into the Si from interface 1: Si85, bonded to the added O, with bonds to three Si and one O", "HSE06": 0.74, "r²SCAN": 0.77, "PBEsol": 0.67}, {"member": "interstitial O, 0.8 Å into the Si from interface 1: Si95, bonded to the added O, with bonds to three O and one Si", "HSE06": 0.45, "r²SCAN": 0.49, "PBEsol": 0.42}, {"member": "interstitial O, 0.6 Å into the Si from interface 1: Si175, bonded to the added O, with bonds to four O", "note": "With the defect in charge 0, the added atom has displaced one of the stack's own, which leaves O107 as the interstitial, and the place and centre given are O107's; O107 lies 2.4 Å from its own site in the clean stack.", "HSE06": -0.08, "r²SCAN": -0.08, "PBEsol": -0.06}, {"member": "interstitial O, 0.6 Å into the Si from interface 1: Si96, bonded to the added O, with bonds to three O and one Si", "note": "With the defect in charge 0, the added atom has displaced one of the stack's own, which leaves O107 as the interstitial, and the place and centre given are O107's; O107 lies 2.4 Å from its own site in the clean stack.", "HSE06": 0.43, "r²SCAN": 0.47, "PBEsol": 0.41}], "agreement": {"margin": 0.1, "all methods": {"on_each_member's_sign": {"agree": 7, "disagree": 0, "too_close_to_tell": 2}, "on_each_pair's_order": {"agree": 21, "disagree": 0, "too_close_to_tell": 15}}, "r²SCAN against HSE06": {"on_each_member's_sign": {"agree": 7, "disagree": 0, "too_close_to_tell": 2}, "on_each_pair's_order": {"agree": 22, "disagree": 0, "too_close_to_tell": 14}, "mean_difference": 0.0256, "mean_absolute_difference_as_percent_of_the_mean_size": 5.9, "mean_absolute_difference_in_changes_between_members_as_percent_of_their_mean_size": 5.1}, "PBEsol against HSE06": {"on_each_member's_sign": {"agree": 7, "disagree": 0, "too_close_to_tell": 2}, "on_each_pair's_order": {"agree": 21, "disagree": 0, "too_close_to_tell": 15}, "mean_difference": -0.0344, "mean_absolute_difference_as_percent_of_the_mean_size": 8.9, "mean_absolute_difference_in_changes_between_members_as_percent_of_their_mean_size": 11.3}}}, {"quantity": "the change that the defect makes in an atom's O 1s binding energy, in eV, with the defect in charge 0", "methods_and_checks": ["XPS binding energies by ΔSCF in VASP 6.6.1, with plane waves to 420 eV and PAW potentials, in the screened hybrid HSE06, the meta-GGA r²SCAN and the GGA PBEsol, each self-consistent. A binding energy is the total energy with one core electron taken from one atom, less the ground state's, with the atoms held. The valence electrons relax about the hole. The hole is spherical and has no spin, and the other core electrons are frozen, so there are no multiplets, spin–orbit splittings, satellites or widths. The structures were relaxed beforehand in our DFT code's HSE06. The runs have the one k-point (¼, ¼, ¼). The electron leaves the cell, and the hole's periodic images are removed by this study's own solution of Komsa and Pasquarello's model, with the layers' calculated optical permittivities. That leaves a lone hole at its nearest interface, with the thick layer on each side going on for ever, and with any layer of under 8.5 Å between them as it is. No layer has free carriers. The defect has the lowest form that a search found near its site, from starts that were built by rule or proposed by learned potentials. It's named as it was built, and its bonds show what it became. Only a few of the added and near atoms have a hole. Most near ones were picked for a bond to an added atom or for the largest change of their potential in our DFT code, so they aren't typical. Each charge has the spin that a search for lower electronic states found in our DFT code, and keeps it with the hole. Of the charges that stayed at the defect, those given are up to three that HSE06 has lowest as the Fermi level crosses the gap of Si, with the one at its top, and the neutral one of a bare O vacancy. None under −4 was tried, and those over +4 only for some impurities and added protons. The defect's own images are removed by that model too, with static permittivities, and its cell is lined up with the clean stack at the far atoms. Each binding energy is calculated as a difference from the same line in a gas, and put on an absolute scale by the measured O 1s at 539.9 eV in H₂O (as given in Huang, J. Chem. Theory Comput., 20, 7990, 2024). A shift uses no measured value. The valence edge of Si is its bulk's, at the layer's middle in the clean stack, in each functional's own bands, and a crystal's includes spin–orbit coupling. Its distance from this cell's last filled level is our DFT code's, with r²SCAN's for PBEsol. A measurement from the Fermi level is higher by that level's height over the edge. Against measurements, this study's HSE06 values (r²SCAN's at metals) were off on average by 0.32 eV (28.4%) in 55 shifts of atoms at interfaces or defects (with the right sign in 50 of the 51 of 0.3 eV or more), 0.33 eV (12.1%) in 16 shifts between layers (with the right sign in 16 of the 16 of 0.3 eV or more) and 0.42 eV (42% of a typical shift of 1 eV) in 38 lines counted from another element's or from a metal's Fermi level. Our marks are 25% with nine right signs in ten for each of the first two groups, and 0.5 eV for the third. By those, the first misses. Without GeO₂'s values, whose miss led us to change Ge's PAW file, the first group was 0.29 eV (26.6%) off, and the first misses. 49 more measured values have no calculated one. A measured peak's assignment to a bonding is itself often inferred, and some were measured on another shell, as Ga's and Ge's 3d. Of the shifts in the first two groups, O's 12 were 0.50 eV (32.1%) off. As a test of the frozen core, HSE06's shifts between gas molecules were set against all-electron ΔSCF in PySCF: O 1s was, on average over 15 shifts, 0.02 eV (1%) off. Each value is one atom's, in one small model, and atoms of one bonding differ by a few tenths of an eV in a glass. The core is frozen but for the hole."], "members": [{"member": "interstitial O, 0.8 Å into the Si from interface 1: O289, 4.6 Å from the defect's centre, with bonds to two Si", "note": "With the defect in charge 0, the added atom has displaced one of the stack's own, which leaves O105 or O164 as the interstitial, and the place and centre given are O105's.", "HSE06": -0.01, "r²SCAN": -0.01, "PBEsol": -0.01}, {"member": "interstitial O, 0.8 Å into the Si from interface 1: O106, 2.6 Å from the defect's centre, with bonds to two Si", "HSE06": 0.17, "r²SCAN": 0.17, "PBEsol": 0.16}, {"member": "interstitial O, 0.6 Å into the Si from interface 1: O107, 0.0 Å from the defect's centre, with bonds to two Si", "note": "With the defect in charge 0, the added atom has displaced one of the stack's own, which leaves O107 as the interstitial, and the place and centre given are O107's; O107 lies 2.4 Å from its own site in the clean stack.", "HSE06": -0.69, "r²SCAN": -0.68, "PBEsol": -0.66}], "agreement": {"margin": 0.1, "all methods": {"on_each_member's_sign": {"agree": 2, "disagree": 0, "too_close_to_tell": 1}, "on_each_pair's_order": {"agree": 3, "disagree": 0}}, "r²SCAN against HSE06": {"on_each_member's_sign": {"agree": 2, "disagree": 0, "too_close_to_tell": 1}, "on_each_pair's_order": {"agree": 3, "disagree": 0}, "mean_difference": 0.00333, "mean_absolute_difference_as_percent_of_the_mean_size": 1.1, "mean_absolute_difference_in_changes_between_members_as_percent_of_their_mean_size": 1.2}, "PBEsol against HSE06": {"on_each_member's_sign": {"agree": 2, "disagree": 0, "too_close_to_tell": 1}, "on_each_pair's_order": {"agree": 3, "disagree": 0}, "mean_difference": 0.00667, "mean_absolute_difference_as_percent_of_the_mean_size": 4.6, "mean_absolute_difference_in_changes_between_members_as_percent_of_their_mean_size": 4.7}}}]}